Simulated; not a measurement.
{"material": "monolayer WSe₂ on VS₂", "family": "contacts to monolayer semiconductors", "design": {"channel": "WSe2", "contact": "VS2", "face": null}, "system": "monolayer WSe₂ on VS₂", "channel": "WSe₂", "contact": "VS₂", "contact_structure": "1T", "contact_face": "(0001)", "method": "One unstrained sheet on a slab of the contact, relaxed in r²SCAN+rVV10 by our DFT code, with 0.1 eV of Gaussian smearing, from a structure that the learned potential PET-MAD had chosen and relaxed. The free sheet's HSE06 band edges, with spin–orbit shifts from r²SCAN in VASP, are placed by the electrostatic potential at the sheet's innermost atoms. The values are the cells' weighted mean.", "check_against_measurements": {"summary": "Against published spectra of 18 monolayers on clean conductors (such as those of Bruix et al.), hole barriers were 0.20 eV off (root mean square, and 0.64 at worst), and the change from one channel to another 0.13 eV off, while three monolayer transistors' electron barriers (Xing et al. and Liu et al.) were 0.16 to 0.63 eV under the calculated ones. The change from one contact to another is much less sure: in those spectra it was 0.23 eV off, no better than predicting no change (0.20), and in devices, mostly of thicker flakes that were calculated as one sheet, it was 0.34 eV off against 0.42, a gain that rests on one laboratory's series, with only 5 of 14 large calculated changes measured at half their size or more. One more measured contact gave no result, as its relaxation didn't settle. A later comparison, with one spectrum each of MoSSe, WSSe, PtTe₂, phosphorene, arsenene and PbI₂ (such as that of Sakano et al.), was worse: their hole barriers were 0.38 eV off (0.73 for phosphorene), and a change of channel 0.41 eV, against 0.73 for predicting none. Beyond those, only the dichalcogenides of Mo and W, PtSe₂, InSe and GaSe were compared. The other properties, the metallic compounds and most of the other contacts weren't.", "properties": {"electron barrier": {"bar": "missed, with an error of 0.23 eV in a change of contact in spectra, against 0.20 for predicting no change, though it met the bar in devices and, over all the spectra, for a change of channel", "least_change_taken_as_resolved": "0.45 eV"}, "hole barrier": {"bar": "missed, with an error of 0.23 eV in a change of contact in spectra, against 0.20 for predicting no change, though it met the bar in devices and, over all the spectra, for a change of channel", "least_change_taken_as_resolved": "0.45 eV"}}, "failed": {"a barrier's change between two contacts, against spectra": "an error in a change of 0.23 eV, against a bar of 0.40 and 0.20 for predicting no change, though it beat that against devices"}}, "limits": "This is an ideal, clean and static contact to an undoped sheet, unlike a metal that is evaporated straight onto one. The free sheet's edges are moved rigidly, which leaves out the contact's screening of the gap and the mixing of their states. Barriers read from transistors can be far lower. Only Fe, Co and Ni have spin, and no charge density wave is looked for. The sheet can shift one thin slab's work function by up to about 0.3 eV.", "definitions": "The electron barrier is the sheet's conduction edge less the Fermi level, and the hole barrier the Fermi level less its valence edge. The spacing is between the two facing planes of atoms. The work of separation parts the two without letting either relax.", "free_sheet": {"lattice_A": [3.299, 3.299], "ionisation_energy_eV": 5.229, "electron_affinity_eV": 3.48}, "values": {"electron_barrier_eV": 1.746, "hole_barrier_eV": 0.003, "work_function_of_slab_underside_eV": 5.677, "vacuum_level_change_on_adding_sheet_eV": -0.439, "rigid_work_of_separation_J_per_m2": 0.325, "spacing_between_outer_planes_A": 3.326}, "cells": [{"contact_thickness": "2 layers", "contact_strains": [-0.0045, -0.0045], "area_A2": 113.09, "weight": 0.889, "values": {"electron_barrier_eV": 1.734, "hole_barrier_eV": 0.015, "work_function_of_slab_underside_eV": 5.66, "vacuum_level_change_on_adding_sheet_eV": -0.435, "rigid_work_of_separation_J_per_m2": 0.32, "spacing_between_outer_planes_A": 3.35}, "largest_force_eV_per_A": 0.034, "structure_from_learned_potential": {"cell_A": [[0.0, 11.427, 0.0], [-9.896, -5.714, 0.0], [0.0, 0.0, 29.716]], "symbols": ["W", "Se", "Se", "W", "Se", "Se", "W", "Se", "Se", "W", "Se", "Se", "W", "Se", "Se", "W", "Se", "Se", "W", "Se", "Se", "W", "Se", "Se", "W", "Se", "Se", "W", "Se", "Se", "W", "Se", "Se", "W", "Se", "Se", "S", "S", "S", "S", "S", "S", "S", "S", "S", "S", "S", "S", "S", "V", "V", "V", "V", "V", "V", "V", "V", "V", "V", "V", "V", "V", "S", "S", "S", "S", "S", "S", "S", "S", "S", "S", "S", "S", "S", "S", "S", "S", "S", "S", "S", "S", "S", "S", "S", "S", "S", "S", "V", "V", "V", "V", "V", "V", "V", "V", "V", "V", "V", "V", "V", "S", "S", "S", "S", "S", "S", "S", "S", "S", "S", "S", "S", "S"], "positions_A": [[-17.275, 1.213, 21.049], [-17.276, 3.117, 22.714], [-17.273, 3.123, 19.385], [-13.981, 1.211, 21.05], [-13.978, 3.115, 22.716], [-13.976, 3.114, 19.383], [-15.626, 4.069, 21.05], [-15.629, 5.973, 22.713], [-15.625, 5.969, 19.382], [-17.278, 6.925, 21.044], [-17.277, 8.828, 22.71], [-17.275, 8.828, 19.377], [-12.328, 4.065, 21.05], [-12.328, 5.97, 22.714], [-12.321, 5.965, 19.385], [-13.978, 6.92, 21.048], [-13.981, 8.826, 22.713], [-13.977, 8.82, 19.384], [-15.629, 9.78, 21.045], [-15.628, 11.684, 22.713], [-15.625, 11.687, 19.382], [-9.029, 4.067, 21.045], [-9.027, 5.97, 22.713], [-9.021, 5.975, 19.384], [-10.677, 6.922, 21.051], [-10.68, 8.829, 22.714], [-10.678, 8.829, 19.393], [-12.333, 9.78, 21.051], [-12.331, 11.685, 22.714], [-12.335, 11.683, 19.385], [-9.03, 9.785, 21.051], [-9.03, 11.689, 22.713], [-9.035, 11.689, 19.384], [-10.684, 12.639, 21.048], [-10.677, 14.542, 22.713], [-10.679, 14.542, 19.382], [-0.024, 0.017, 15.949], [-0.771, 3.091, 15.924], [-3.058, 0.906, 15.95], [-5.341, -1.306, 15.971], [-7.631, -3.511, 15.952], [-1.52, 6.163, 15.951], [-3.806, 3.98, 15.949], [-6.095, 1.775, 15.967], [-8.38, -0.438, 15.95], [-2.295, 9.248, 15.97], [-4.573, 7.046, 15.97], [-6.865, 4.852, 15.967], [-9.146, 2.646, 15.967], [-1.283, 1.327, 14.478], [-2.041, 4.414, 14.478], [-4.327, 2.216, 14.494], [-6.6, 0.012, 14.503], [-8.885, -2.188, 14.479], [-2.802, 7.487, 14.507], [-5.089, 5.293, 14.503], [-7.369, 3.089, 14.512], [-9.646, 0.89, 14.494], [-3.564, -0.869, 14.507], [-5.842, -3.065, 14.508], [-8.133, 6.161, 14.494], [-0.52, 9.675, 14.502], [-1.788, -0.435, 13.042], [-2.551, 2.651, 13.03], [-4.828, 0.451, 13.048], [-7.102, -1.746, 13.043], [-9.394, -3.949, 13.031], [-3.31, 5.735, 13.042], [-5.595, 3.533, 13.05], [-7.867, 1.333, 13.05], [-0.256, 4.851, 13.03], [-4.067, 8.803, 13.053], [-6.35, 6.607, 13.048], [-8.636, 4.401, 13.05], [-1.023, 7.923, 13.047], [0.0, 0.0, 9.914], [-0.761, 3.077, 9.914], [-3.045, 0.879, 9.914], [-5.329, -1.318, 9.914], [-7.612, -3.516, 9.914], [-1.522, 6.153, 9.914], [-3.806, 3.956, 9.914], [-6.09, 1.758, 9.914], [-8.374, -0.44, 9.914], [-2.284, 9.23, 9.914], [-4.568, 7.032, 9.914], [-6.851, 4.835, 9.914], [-9.135, 2.637, 9.914], [-1.269, 1.318, 8.46], [-2.03, 4.395, 8.46], [-4.314, 2.198, 8.46], [-6.598, 0.0, 8.46], [-8.881, -2.198, 8.46], [-2.791, 7.472, 8.46], [-5.075, 5.274, 8.46], [-7.359, 3.077, 8.46], [-9.643, 0.879, 8.46], [-3.552, -0.879, 8.46], [-5.836, -3.077, 8.46], [-8.12, 6.153, 8.46], [-0.507, 9.669, 8.46], [-1.776, -0.44, 7.0], [-2.538, 2.637, 7.0], [-4.821, 0.44, 7.0], [-7.105, -1.758, 7.0], [-9.389, -3.956, 7.0], [-3.299, 5.714, 7.0], [-5.582, 3.516, 7.0], [-7.866, 1.318, 7.0], [-0.254, 4.835, 7.0], [-4.06, 8.79, 7.0], [-6.344, 6.593, 7.0], [-8.628, 4.395, 7.0], [-1.015, 7.911, 7.0]]}, "structure_after_dft": {"cell_A": [[0.0, 11.427, 0.0], [-9.896, -5.714, 0.0], [0.0, 0.0, 29.716]], "symbols": ["W", "Se", "Se", "W", "Se", "Se", "W", "Se", "Se", "W", "Se", "Se", "W", "Se", "Se", "W", "Se", "Se", "W", "Se", "Se", "W", "Se", "Se", "W", "Se", "Se", "W", "Se", "Se", "W", "Se", "Se", "W", "Se", "Se", "S", "S", "S", "S", "S", "S", "S", "S", "S", "S", "S", "S", "S", "V", "V", "V", "V", "V", "V", "V", "V", "V", "V", "V", "V", "V", "S", "S", "S", "S", "S", "S", "S", "S", "S", "S", "S", "S", "S", "S", "S", "S", "S", "S", "S", "S", "S", "S", "S", "S", "S", "S", "V", "V", "V", "V", "V", "V", "V", "V", "V", "V", "V", "V", "V", "S", "S", "S", "S", "S", "S", "S", "S", "S", "S", "S", "S", "S"], "positions_A": [[-17.271, 1.215, 20.937], [-17.273, 3.118, 22.605], [-17.272, 3.126, 19.276], [-13.98, 1.212, 20.939], [-13.976, 3.115, 22.605], [-13.976, 3.115, 19.271], [-15.622, 4.07, 20.939], [-15.627, 5.974, 22.601], [-15.623, 5.969, 19.268], [-17.275, 6.926, 20.931], [-17.275, 8.828, 22.596], [-17.274, 8.829, 19.262], [-12.325, 4.063, 20.939], [-12.325, 5.968, 22.605], [-12.318, 5.964, 19.277], [-13.974, 6.919, 20.937], [-13.981, 8.825, 22.602], [-13.975, 8.819, 19.274], [-15.627, 9.78, 20.932], [-15.627, 11.683, 22.602], [-15.625, 11.688, 19.269], [-9.026, 4.067, 20.931], [-9.022, 5.97, 22.602], [-9.02, 5.978, 19.273], [-10.673, 6.922, 20.942], [-10.677, 8.829, 22.606], [-10.678, 8.83, 19.288], [-12.331, 9.78, 20.942], [-12.33, 11.686, 22.605], [-12.338, 11.683, 19.276], [-9.027, 9.786, 20.941], [-9.028, 11.692, 22.601], [-9.036, 11.69, 19.272], [-10.682, 12.639, 20.936], [-10.673, 14.543, 22.601], [-10.679, 14.542, 19.268], [-0.046, -0.022, 15.904], [-0.759, 3.075, 15.888], [-3.061, 0.897, 15.916], [-5.306, -1.32, 15.967], [-7.618, -3.539, 15.923], [-1.496, 6.156, 15.919], [-3.799, 4.008, 15.907], [-6.062, 1.77, 15.911], [-8.329, -0.47, 15.908], [-2.295, 9.21, 15.965], [-4.576, 7.05, 15.968], [-6.873, 4.853, 15.913], [-9.138, 2.607, 15.912], [-1.37, 1.348, 14.458], [-1.95, 4.46, 14.458], [-4.249, 2.34, 14.48], [-6.44, -0.017, 14.454], [-8.853, -2.297, 14.458], [-2.863, 7.435, 14.47], [-5.136, 5.415, 14.455], [-7.36, 3.083, 14.471], [-9.555, 0.748, 14.48], [-3.491, -0.931, 14.469], [-5.826, -3.004, 14.47], [-8.268, 6.151, 14.481], [-0.597, 9.544, 14.453], [-1.786, -0.456, 13.01], [-2.537, 2.665, 12.982], [-4.789, 0.457, 13.026], [-7.084, -1.76, 13.01], [-9.412, -3.97, 12.983], [-3.306, 5.728, 13.01], [-5.581, 3.553, 13.03], [-7.834, 1.3, 13.034], [-0.227, 4.818, 12.982], [-4.059, 8.788, 13.011], [-6.373, 6.611, 13.025], [-8.658, 4.379, 13.033], [-1.014, 7.873, 13.027], [0.0, 0.0, 10.049], [-0.761, 3.077, 10.049], [-3.045, 0.879, 10.049], [-5.329, -1.318, 10.049], [-7.612, -3.516, 10.049], [-1.522, 6.153, 10.049], [-3.806, 3.956, 10.049], [-6.09, 1.758, 10.049], [-8.374, -0.44, 10.049], [-2.284, 9.23, 10.049], [-4.568, 7.032, 10.049], [-6.851, 4.835, 10.049], [-9.135, 2.637, 10.049], [-1.269, 1.318, 8.602], [-2.03, 4.395, 8.602], [-4.314, 2.198, 8.602], [-6.598, 0.0, 8.602], [-8.881, -2.198, 8.602], [-2.791, 7.472, 8.602], [-5.075, 5.274, 8.602], [-7.359, 3.077, 8.602], [-9.643, 0.879, 8.602], [-3.552, -0.879, 8.602], [-5.836, -3.077, 8.602], [-8.12, 6.153, 8.602], [-0.507, 9.669, 8.602], [-1.776, -0.44, 7.141], [-2.538, 2.637, 7.141], [-4.821, 0.44, 7.141], [-7.105, -1.758, 7.141], [-9.389, -3.956, 7.141], [-3.299, 5.714, 7.141], [-5.582, 3.516, 7.141], [-7.866, 1.318, 7.141], [-0.254, 4.835, 7.141], [-4.06, 8.79, 7.141], [-6.344, 6.593, 7.141], [-8.628, 4.395, 7.141], [-1.015, 7.911, 7.141]]}}, {"contact_thickness": "2 layers", "contact_strains": [0.0362, 0.0362], "area_A2": 9.42, "weight": 0.111, "values": {"electron_barrier_eV": 1.842, "hole_barrier_eV": -0.092, "work_function_of_slab_underside_eV": 5.811, "vacuum_level_change_on_adding_sheet_eV": -0.476, "rigid_work_of_separation_J_per_m2": 0.366, "spacing_between_outer_planes_A": 3.138}, "largest_force_eV_per_A": 0.015, "structure_from_learned_potential": {"cell_A": [[3.299, 0.0, 0.0], [-1.649, 2.857, 0.0], [0.0, 0.0, 28.991]], "symbols": ["W", "Se", "Se", "S", "V", "S", "S", "V", "S"], "positions_A": [[3.298, 1.874, 20.324], [3.298, 3.778, 21.99], [3.3, 3.778, 18.661], [-0.021, 0.005, 15.563], [1.629, 0.953, 14.155], [-0.02, 1.908, 12.752], [0.0, 0.0, 9.815], [1.649, 0.952, 8.41], [0.0, 1.904, 7.0]]}, "structure_after_dft": {"cell_A": [[3.299, 0.0, 0.0], [-1.649, 2.857, 0.0], [0.0, 0.0, 28.991]], "symbols": ["W", "Se", "Se", "S", "V", "S", "S", "V", "S"], "positions_A": [[3.296, 1.878, 20.334], [3.296, 3.782, 22.0], [3.296, 3.782, 18.669], [-0.012, -0.0, 15.53], [1.638, 0.951, 14.122], [-0.012, 1.904, 12.719], [0.0, 0.0, 9.836], [1.649, 0.952, 8.438], [0.0, 1.904, 7.026]]}}], "notes_on_the_results": {"notes": ["in the first cell, the contact's top layer has distorted, by up to 0.16 Å, as in a charge density wave that fits this cell or by the sheet's pull, while the slab's bottom was held flat, so the barriers and the step in the vacuum level include any change that this makes in the contact"]}, "run_times": ["starting structure from the learned potential PET-MAD, 2 runs (9 to 114 atoms): 18 to 41 s each on 16 vCPUs (AMD EPYC, Intel Xeon).", "r²SCAN+rVV10 relaxation in our DFT code (114 atoms): 872 s on 60 vCPUs (AMD EPYC).", "r²SCAN+rVV10 single point in our DFT code (114 atoms): 392 s on 60 vCPUs (AMD EPYC).", "r²SCAN+rVV10 single points on the whole and its two parts in our DFT code (114 atoms): 110 s on 60 vCPUs (AMD EPYC).", "r²SCAN+rVV10 relaxation in our DFT code (9 atoms): 18 s on 16 vCPUs (AMD EPYC).", "r²SCAN+rVV10 single point in our DFT code (9 atoms): 18 s on 16 vCPUs (AMD EPYC).", "r²SCAN+rVV10 single points on the whole and its two parts in our DFT code (9 atoms): 29 s on 16 vCPUs (Intel Xeon)."]}